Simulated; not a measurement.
{"material": "amorphous Nd₀.₈Ti₀.₂O₁.₆ on Si", "family": "amorphous insulators on silicon, germanium and other cubic channels", "design": {"channel": "Si", "host": "Nd", "guest": "Ti", "share": 0.2, "nitrogen": 0}, "what": "one periodic stack of amorphous Nd₀.₈Ti₀.₂O₁.₆ and Si(001), with two interfaces", "formula": "Nd32Ti8O80Si88", "method": "A stack is periodic, with two abrupt interfaces on Si(001), and has no native oxide, interlayer, hydrogen or fixed charge. The insulator has just enough extra anions to take the electrons of the faces' cut bonds. The insulator was melted and quenched between the faces by the learned potential PET-MAD, with every mass set to 25 u, under restraints that keep the channel whole, its back bonds free of anions, the anions apart and the film unpolarised. Then r²SCAN relaxed it for up to about eight steps at one k-point, with the channel's inner planes held, and lined up the two sides by the potentials at their atoms. The insulator's edges are medians over 6 cells of the glass alone, which PET-MAD quenched and r²SCAN relaxed. They are from PBE0 with 1/ε∞ of exact exchange, in one snapshot of PET-MAD's zero-point and 300 K vibrations. The channel's edges are HSE06's at r²SCAN's lattice, with the valence edge raised as spin–orbit coupling raises r²SCAN's. The code is our DFT code, but for the channel's lattice and spin–orbit shift and the glass's ε∞, which are VASP's.", "check_against_measurements": {"summary": "This method failed its check, against internal photoemission from one group on 12 channels and photoemission from seven groups on silicon. Between channels, a change in the insulator's conduction edge over the channel's valence edge was 0.68 eV off (root mean square), where 0.5 was allowed and predicting no change gives 0.70. A change of insulator was 0.69 eV off for electrons, against 0.64, and 0.87 for holes, against 0.92. Without silica, both were about twice as far off as predicting no change. Against internal photoemission, the conduction edges of insulators other than silica lay 0.5 eV too low on silicon, on average, and 0.5 eV too high on germanium. Barriers for holes were 0.7 eV too high on average, and Al₂O₃'s and HfO₂'s on silicon 0.9 to 2.3 eV too high. Nine of the alloy channels weren't compared, SiGe among them. The channel's gap, which the barrier for electrons subtracts, is unchecked, as are the density, the permittivity and the bonds.", "properties": {}}, "known_limit": "Where our DFT code holds a lanthanide's 4f shell in the core, it uses pslibrary's PAW files with an added f projector. That projector was set by agreement with VASP, so a repeat in VASP isn't wholly independent.", "caveats": ["The potential feels no long-range field, and it sets where the ions near the interface end up, and so the interface's dipole. Melting eight pairs again in r²SCAN moved their mean barriers by up to 0.7 eV, and the standard errors leave that out.", "A stack has a gap if r²SCAN gives it over 0.3 eV at its one k-point. The others are averaged in, and the mean is unsound if they are the majority.", "The learned potential treated Nd as La. DFT has Nd with its 4f shell in the core, so the edges leave out any 4f levels.", "By our own rule, a cell is partly crystallised if its cations' strongest Bragg peak is over half a perfect crystal's. Glassy ones have 0.15 to 0.4 of it, and some lie between.", "The hybrid's gaps of these glasses can miss those of real films by about 2 eV either way. Silica's is 9.9 eV against a measured 8.9 (Afanas'ev and Stesmans, 2000)."], "this_stack": {"electron_barrier_ev": 1.823, "hole_barrier_ev": 2.221, "r2scan_gap_at_one_k_point_ev": 1.22}, "mean_of_all_stacks": {"electron_barrier_ev": 1.681, "hole_barrier_ev": 2.363, "percent_with_a_gap": 100.0}, "partly_crystallised": false, "strongest_bragg_peak_of_the_cations": 0.235, "mean_atom_of_the_channel_faces": {"bonds_to_insulator_anions": 2.0, "bonds_to_insulator_cations": 0.0, "bonds_along_the_face": 0.0, "share_with_under_four_bonds": 0.0}, "largest_force_left_ev_angstrom": 0.304, "quench_ps": 13.8, "structure_from_learned_potential": {"lattice_angstrom": [[10.88, 0.0, 0.0], [0.0, 10.88, 0.0], [0.0, 0.0, 31.478]], "sites_fractional": [["Si", 0.0055, 0.0224, 0.4355], ["Si", 0.2265, 0.2292, 0.4318], ["Si", 0.0299, 0.5183, 0.4387], ["Si", 0.2329, 0.7333, 0.4334], ["Si", 0.5295, 0.0164, 0.4314], ["Si", 0.7417, 0.2326, 0.4293], ["Si", 0.5121, 0.52, 0.4313], ["Si", 0.7253, 0.7269, 0.4303], ["Si", 0.1243, 0.3767, 0.3902], ["Si", 0.3759, 0.1217, 0.3916], ["Si", 0.119, 0.8764, 0.3933], ["Si", 0.3713, 0.6261, 0.3881], ["Si", 0.625, 0.3764, 0.3907], ["Si", 0.8771, 0.124, 0.3861], ["Si", 0.6285, 0.8744, 0.387], ["Si", 0.8791, 0.6186, 0.3935], ["Si", 0.0009, 0.2534, 0.3452], ["Si", 0.2486, 0.9971, 0.3478], ["Si", 0.9976, 0.7499, 0.3482], ["Si", 0.2493, 0.4984, 0.3456], ["Si", 0.4982, 0.2506, 0.3472], ["Si", 0.7522, 0.999, 0.3442], ["Si", 0.498, 0.7509, 0.3453], ["Si", 0.7526, 0.4994, 0.3472], ["Si", 0.125, 0.125, 0.3024], ["Si", 0.375, 0.375, 0.3024], ["Si", 0.125, 0.625, 0.3024], ["Si", 0.375, 0.875, 0.3024], ["Si", 0.625, 0.125, 0.3024], ["Si", 0.875, 0.375, 0.3024], ["Si", 0.625, 0.625, 0.3024], ["Si", 0.875, 0.875, 0.3024], ["Si", 0.0, 0.0, 0.2592], ["Si", 0.25, 0.25, 0.2592], ["Si", 0.0, 0.5, 0.2592], ["Si", 0.25, 0.75, 0.2592], ["Si", 0.5, 0.0, 0.2592], ["Si", 0.75, 0.25, 0.2592], ["Si", 0.5, 0.5, 0.2592], ["Si", 0.75, 0.75, 0.2592], ["Si", 0.125, 0.375, 0.216], ["Si", 0.375, 0.125, 0.216], ["Si", 0.125, 0.875, 0.216], ["Si", 0.375, 0.625, 0.216], ["Si", 0.625, 0.375, 0.216], ["Si", 0.875, 0.125, 0.216], ["Si", 0.625, 0.875, 0.216], ["Si", 0.875, 0.625, 0.216], ["Si", 0.0, 0.25, 0.1728], ["Si", 0.25, 0.0, 0.1728], ["Si", 0.0, 0.75, 0.1728], ["Si", 0.25, 0.5, 0.1728], ["Si", 0.5, 0.25, 0.1728], ["Si", 0.75, 0.0, 0.1728], ["Si", 0.5, 0.75, 0.1728], ["Si", 0.75, 0.5, 0.1728], ["Si", 0.125, 0.125, 0.1296], ["Si", 0.375, 0.375, 0.1296], ["Si", 0.125, 0.625, 0.1296], ["Si", 0.375, 0.875, 0.1296], ["Si", 0.625, 0.125, 0.1296], ["Si", 0.875, 0.375, 0.1296], ["Si", 0.625, 0.625, 0.1296], ["Si", 0.875, 0.875, 0.1296], ["Si", 0.0042, 0.9951, 0.087], ["Si", 0.2571, 0.2433, 0.0885], ["Si", 0.0033, 0.498, 0.0856], ["Si", 0.2525, 0.7477, 0.0841], ["Si", 0.5031, 0.9967, 0.0857], ["Si", 0.7527, 0.2468, 0.0853], ["Si", 0.5018, 0.4981, 0.0857], ["Si", 0.7582, 0.7434, 0.0873], ["Si", 0.1333, 0.3661, 0.0468], ["Si", 0.3776, 0.1218, 0.0426], ["Si", 0.1257, 0.8737, 0.0408], ["Si", 0.3791, 0.6208, 0.0401], ["Si", 0.6278, 0.3728, 0.0418], ["Si", 0.8791, 0.1158, 0.0437], ["Si", 0.6341, 0.8684, 0.0457], ["Si", 0.8865, 0.6275, 0.0408], ["Si", 0.0269, 0.225, 0.0051], ["Si", 0.2331, 0.0186, 0.999], ["Si", 0.9867, 0.7728, 0.9937], ["Si", 0.2684, 0.4659, 0.001], ["Si", 0.4808, 0.2655, 0.9995], ["Si", 0.7715, 0.9716, 0.001], ["Si", 0.5336, 0.7312, 0.0009], ["Si", 0.7396, 0.52, 0.0017], ["O", 0.3722, 0.1355, 0.8821], ["Nd", 0.4775, 0.7061, 0.5137], ["Nd", 0.8099, 0.6165, 0.7957], ["Ti", 0.8753, 0.93, 0.7648], ["Nd", 0.3667, 0.3767, 0.5341], ["O", 0.5938, 0.9281, 0.6867], ["O", 0.1812, 0.8285, 0.5614], ["O", 0.9672, 0.2918, 0.965], ["O", 0.5104, 0.8935, 0.8488], ["O", 0.3928, 0.3298, 0.6158], ["O", 0.1172, 0.1264, 0.4459], ["Nd", 0.3151, 0.8156, 0.621], ["O", 0.8735, 0.8702, 0.9844], ["O", 0.9067, 0.2593, 0.886], ["Ti", 0.6748, 0.9086, 0.841], ["Nd", 0.4334, 0.0914, 0.8096], ["Nd", 0.9421, 0.3861, 0.7221], ["O", 0.7805, 0.7026, 0.6212], ["O", 0.3511, 0.0211, 0.6376], ["Ti", 0.9027, 0.6036, 0.6407], ["O", 0.0959, 0.9739, 0.6453], ["O", 0.2248, 0.6784, 0.7936], ["O", 0.8442, 0.5269, 0.8613], ["O", 0.6088, 0.2057, 0.7932], ["O", 0.4722, 0.4464, 0.6927], ["Nd", 0.4957, 0.7727, 0.7206], ["O", 0.8253, 0.2081, 0.6973], ["O", 0.1294, 0.1253, 0.984], ["O", 0.7356, 0.7661, 0.8613], ["O", 0.0056, 0.4664, 0.4861], ["O", 0.6339, 0.1259, 0.4426], ["Ti", 0.4364, 0.2902, 0.6776], ["O", 0.569, 0.6261, 0.7797], ["Nd", 0.0889, 0.7707, 0.8454], ["O", 0.3896, 0.4381, 0.8207], ["O", 0.6557, 0.639, 0.5495], ["O", 0.257, 0.2821, 0.4787], ["O", 0.9643, 0.7941, 0.7811], ["O", 0.6111, 0.6325, 0.4434], ["O", 0.1621, 0.3749, 0.5674], ["Nd", 0.01, 0.453, 0.9116], ["O", 0.1014, 0.0237, 0.8366], ["Ti", 0.525, 0.2092, 0.593], ["Nd", 0.1583, 0.1269, 0.8969], ["Nd", 0.2219, 0.4635, 0.6414], ["O", 0.4623, 0.2016, 0.7266], ["O", 0.8883, 0.0733, 0.7929], ["O", 0.3476, 0.588, 0.5624], ["O", 0.7016, 0.0335, 0.9614], ["Nd", 0.2799, 0.7124, 0.9385], ["O", 0.051, 0.7306, 0.95], ["O", 0.0661, 0.6074, 0.6188], ["Ti", 0.0804, 0.1182, 0.7868], ["Nd", 0.1073, 0.6867, 0.7296], ["O", 0.5129, 0.712, 0.6434], ["O", 0.1258, 0.5766, 0.8681], ["O", 0.7619, 0.7781, 0.4772], ["Nd", 0.6457, 0.8905, 0.6187], ["O", 0.1323, 0.6283, 0.4506], ["O", 0.8571, 0.0183, 0.6315], ["O", 0.2929, 0.7811, 0.4777], ["O", 0.2711, 0.8024, 0.876], ["Nd", 0.8086, 0.2335, 0.6197], ["Ti", 0.9713, 0.0539, 0.6738], ["Nd", 0.9942, 0.9402, 0.5718], ["Nd", 0.7554, 0.2414, 0.935], ["O", 0.4003, 0.1631, 0.555], ["O", 0.5253, 0.2128, 0.9539], ["O", 0.7738, 0.8895, 0.554], ["O", 0.5821, 0.2164, 0.652], ["O", 0.1413, 0.4879, 0.7046], ["O", 0.5018, 0.9587, 0.4778], ["O", 0.8097, 0.2543, 0.4742], ["Nd", 0.0284, 0.2547, 0.5117], ["O", 0.8563, 0.9507, 0.7097], ["O", 0.6427, 0.0913, 0.5817], ["O", 0.2841, 0.9712, 0.9534], ["O", 0.4855, 0.7983, 0.9581], ["O", 0.2045, 0.5108, 0.9575], ["O", 0.8895, 0.159, 0.5551], ["Nd", 0.5016, 0.0021, 0.9227], ["O", 0.139, 0.0855, 0.5472], ["O", 0.2676, 0.2586, 0.6791], ["O", 0.7901, 0.4699, 0.956], ["O", 0.9413, 0.0018, 0.4812], ["Nd", 0.41, 0.684, 0.8308], ["O", 0.8208, 0.4563, 0.635], ["Nd", 0.168, 0.4405, 0.8109], ["O", 0.0014, 0.5378, 0.7767], ["Nd", 0.3144, 0.9812, 0.5209], ["O", 0.2882, 0.7929, 0.6964], ["O", 0.0182, 0.2777, 0.7875], ["O", 0.9113, 0.6143, 0.6972], ["Nd", 0.7349, 0.0711, 0.513], ["O", 0.2432, 0.1575, 0.7811], ["Nd", 0.6608, 0.0983, 0.721], ["Nd", 0.8012, 0.256, 0.8238], ["O", 0.4456, 0.5867, 0.8972], ["O", 0.9469, 0.717, 0.5425], ["O", 0.019, 0.2079, 0.6503], ["Nd", 0.4119, 0.3672, 0.8936], ["O", 0.635, 0.6242, 0.9848], ["O", 0.7621, 0.418, 0.7698], ["O", 0.1813, 0.3241, 0.8802], ["O", 0.4543, 0.4926, 0.4777], ["Nd", 0.2119, 0.1657, 0.6119], ["Nd", 0.5411, 0.4081, 0.7673], ["Nd", 0.61, 0.5429, 0.6163], ["O", 0.0692, 0.0395, 0.7336], ["Nd", 0.6754, 0.5809, 0.9019], ["O", 0.6859, 0.0522, 0.8708], ["Nd", 0.2852, 0.0367, 0.7109], ["Nd", 0.1302, 0.6179, 0.5404], ["O", 0.5985, 0.3406, 0.5707], ["Ti", 0.7876, 0.7364, 0.5337], ["O", 0.3781, 0.3702, 0.984], ["O", 0.4522, 0.8613, 0.5634], ["O", 0.4223, 0.9431, 0.7581], ["O", 0.713, 0.8978, 0.782], ["O", 0.6303, 0.3692, 0.888]]}, "structure_after_r2scan": {"lattice_angstrom": [[10.88, 0.0, 0.0], [0.0, 10.88, 0.0], [0.0, 0.0, 31.478]], "sites_fractional": [["Si", 0.0016, 0.0265, 0.4357], ["Si", 0.2251, 0.2313, 0.4325], ["Si", 0.0308, 0.5232, 0.4392], ["Si", 0.2322, 0.7387, 0.4336], ["Si", 0.5276, 0.0218, 0.4333], ["Si", 0.7433, 0.2344, 0.4293], ["Si", 0.5079, 0.5235, 0.432], ["Si", 0.7202, 0.731, 0.4316], ["Si", 0.1248, 0.38, 0.3906], ["Si", 0.3746, 0.1242, 0.3921], ["Si", 0.1169, 0.8797, 0.3935], ["Si", 0.3691, 0.6288, 0.3881], ["Si", 0.6235, 0.3791, 0.392], ["Si", 0.8752, 0.1254, 0.3853], ["Si", 0.6249, 0.8781, 0.3881], ["Si", 0.8767, 0.6221, 0.3948], ["Si", 0.0019, 0.2547, 0.3453], ["Si", 0.2486, 0.9981, 0.3478], ["Si", 0.9972, 0.7503, 0.3483], ["Si", 0.2493, 0.4995, 0.3454], ["Si", 0.499, 0.2515, 0.3474], ["Si", 0.7507, 0.9984, 0.3442], ["Si", 0.4984, 0.7516, 0.3454], ["Si", 0.7525, 0.5002, 0.3476], ["Si", 0.125, 0.125, 0.3024], ["Si", 0.375, 0.375, 0.3024], ["Si", 0.125, 0.625, 0.3024], ["Si", 0.375, 0.875, 0.3024], ["Si", 0.625, 0.125, 0.3024], ["Si", 0.875, 0.375, 0.3024], ["Si", 0.625, 0.625, 0.3024], ["Si", 0.875, 0.875, 0.3024], ["Si", 0.0, 0.0, 0.2592], ["Si", 0.25, 0.25, 0.2592], ["Si", 0.0, 0.5, 0.2592], ["Si", 0.25, 0.75, 0.2592], ["Si", 0.5, 0.0, 0.2592], ["Si", 0.75, 0.25, 0.2592], ["Si", 0.5, 0.5, 0.2592], ["Si", 0.75, 0.75, 0.2592], ["Si", 0.125, 0.375, 0.216], ["Si", 0.375, 0.125, 0.216], ["Si", 0.125, 0.875, 0.216], ["Si", 0.375, 0.625, 0.216], ["Si", 0.625, 0.375, 0.216], ["Si", 0.875, 0.125, 0.216], ["Si", 0.625, 0.875, 0.216], ["Si", 0.875, 0.625, 0.216], ["Si", 0.0, 0.25, 0.1728], ["Si", 0.25, 0.0, 0.1728], ["Si", 0.0, 0.75, 0.1728], ["Si", 0.25, 0.5, 0.1728], ["Si", 0.5, 0.25, 0.1728], ["Si", 0.75, 0.0, 0.1728], ["Si", 0.5, 0.75, 0.1728], ["Si", 0.75, 0.5, 0.1728], ["Si", 0.125, 0.125, 0.1296], ["Si", 0.375, 0.375, 0.1296], ["Si", 0.125, 0.625, 0.1296], ["Si", 0.375, 0.875, 0.1296], ["Si", 0.625, 0.125, 0.1296], ["Si", 0.875, 0.375, 0.1296], ["Si", 0.625, 0.625, 0.1296], ["Si", 0.875, 0.875, 0.1296], ["Si", 0.0033, 0.9971, 0.087], ["Si", 0.2543, 0.2461, 0.0879], ["Si", 0.0007, 0.5005, 0.085], ["Si", 0.2519, 0.7492, 0.0836], ["Si", 0.5023, 0.9974, 0.085], ["Si", 0.7507, 0.2489, 0.0849], ["Si", 0.5, 0.4992, 0.0848], ["Si", 0.7558, 0.7453, 0.0863], ["Si", 0.1285, 0.3676, 0.0456], ["Si", 0.3772, 0.1257, 0.042], ["Si", 0.1277, 0.8797, 0.0404], ["Si", 0.376, 0.6214, 0.0386], ["Si", 0.6259, 0.3749, 0.04], ["Si", 0.8771, 0.1173, 0.0438], ["Si", 0.6311, 0.8688, 0.0436], ["Si", 0.8846, 0.631, 0.039], ["Si", 0.0206, 0.2273, 0.0034], ["Si", 0.2329, 0.0274, 0.9974], ["Si", 0.9893, 0.7807, 0.9935], ["Si", 0.2637, 0.4657, 0.9993], ["Si", 0.4778, 0.2677, 0.9971], ["Si", 0.7708, 0.9749, 0.0001], ["Si", 0.5279, 0.7329, 0.9977], ["Si", 0.7364, 0.5229, 0.9994], ["O", 0.3772, 0.1423, 0.8773], ["Nd", 0.4676, 0.7012, 0.5135], ["Nd", 0.81, 0.6256, 0.7962], ["Ti", 0.8858, 0.9404, 0.7648], ["Nd", 0.3581, 0.3825, 0.5351], ["O", 0.5974, 0.9316, 0.6839], ["O", 0.173, 0.8292, 0.5634], ["O", 0.9563, 0.2902, 0.9632], ["O", 0.4979, 0.9175, 0.8409], ["O", 0.372, 0.3332, 0.6166], ["O", 0.11, 0.1338, 0.4462], ["Nd", 0.309, 0.798, 0.6192], ["O", 0.8759, 0.8775, 0.9819], ["O", 0.897, 0.2736, 0.883], ["Ti", 0.6639, 0.9106, 0.8389], ["Nd", 0.4306, 0.1105, 0.8026], ["Nd", 0.9443, 0.3982, 0.7249], ["O", 0.771, 0.7132, 0.6223], ["O", 0.3425, 0.999, 0.6358], ["Ti", 0.8867, 0.6057, 0.6411], ["O", 0.084, 0.0093, 0.6467], ["O", 0.2378, 0.6746, 0.7919], ["O", 0.8454, 0.5423, 0.8611], ["O", 0.6216, 0.1986, 0.7898], ["O", 0.4813, 0.4514, 0.6909], ["Nd", 0.4856, 0.781, 0.7163], ["O", 0.8451, 0.1993, 0.6951], ["O", 0.1252, 0.1301, 0.9821], ["O", 0.6804, 0.7485, 0.8549], ["O", 0.0061, 0.4697, 0.4864], ["O", 0.6371, 0.1274, 0.4441], ["Ti", 0.4323, 0.2961, 0.6775], ["O", 0.5532, 0.6374, 0.7722], ["Nd", 0.1061, 0.7644, 0.8396], ["O", 0.3912, 0.4038, 0.816], ["O", 0.6452, 0.653, 0.5515], ["O", 0.2572, 0.2807, 0.4795], ["O", 0.9641, 0.7975, 0.7818], ["O", 0.6043, 0.6382, 0.445], ["O", 0.154, 0.388, 0.5593], ["Nd", 0.0051, 0.4491, 0.9095], ["O", 0.1025, 0.0324, 0.8372], ["Ti", 0.5215, 0.2197, 0.5919], ["Nd", 0.1724, 0.1262, 0.8964], ["Nd", 0.1686, 0.4197, 0.6396], ["O", 0.4705, 0.2231, 0.7285], ["O", 0.8883, 0.085, 0.7933], ["O", 0.3373, 0.5942, 0.5581], ["O", 0.6976, 0.0418, 0.9621], ["Nd", 0.2756, 0.6992, 0.9322], ["O", 0.0617, 0.7393, 0.9512], ["O", 0.0448, 0.5924, 0.6166], ["Ti", 0.0789, 0.123, 0.7878], ["Nd", 0.1093, 0.6791, 0.7296], ["O", 0.5027, 0.7189, 0.6425], ["O", 0.1312, 0.5801, 0.8696], ["O", 0.7562, 0.7853, 0.4783], ["Nd", 0.6259, 0.894, 0.6146], ["O", 0.1333, 0.6333, 0.4518], ["O", 0.8482, 0.031, 0.631], ["O", 0.2963, 0.7937, 0.4762], ["O", 0.2796, 0.8098, 0.8734], ["Nd", 0.8156, 0.2463, 0.6177], ["Ti", 0.9428, 0.0578, 0.677], ["Nd", 0.9918, 0.9493, 0.5728], ["Nd", 0.7514, 0.2427, 0.9319], ["O", 0.3927, 0.1663, 0.557], ["O", 0.521, 0.2143, 0.951], ["O", 0.773, 0.9014, 0.5558], ["O", 0.5744, 0.2193, 0.6514], ["O", 0.1365, 0.4844, 0.7069], ["O", 0.4971, 0.9697, 0.4801], ["O", 0.8159, 0.2556, 0.4735], ["Nd", 0.0335, 0.2582, 0.5116], ["O", 0.8465, 0.95, 0.7092], ["O", 0.6406, 0.1076, 0.5787], ["O", 0.2876, 0.9914, 0.9508], ["O", 0.4728, 0.7991, 0.9554], ["O", 0.1956, 0.5079, 0.9561], ["O", 0.89, 0.1677, 0.5552], ["Nd", 0.499, 0.0078, 0.92], ["O", 0.1363, 0.0863, 0.5471], ["O", 0.2689, 0.2342, 0.6802], ["O", 0.7858, 0.4683, 0.9539], ["O", 0.9368, 0.0039, 0.4814], ["Nd", 0.4275, 0.7063, 0.8302], ["O", 0.7943, 0.4631, 0.6356], ["Nd", 0.1723, 0.4442, 0.8125], ["O", 0.0034, 0.5465, 0.7796], ["Nd", 0.3134, 0.9765, 0.5236], ["O", 0.2724, 0.7933, 0.6953], ["O", 0.0207, 0.2881, 0.7863], ["O", 0.9105, 0.6141, 0.6977], ["Nd", 0.7416, 0.0771, 0.5129], ["O", 0.2385, 0.1538, 0.7749], ["Nd", 0.6534, 0.1003, 0.7185], ["Nd", 0.8027, 0.2688, 0.8199], ["O", 0.444, 0.5842, 0.891], ["O", 0.9387, 0.722, 0.5444], ["O", 0.0256, 0.2706, 0.6414], ["Nd", 0.4124, 0.3636, 0.8885], ["O", 0.6314, 0.6268, 0.9807], ["O", 0.7612, 0.4306, 0.769], ["O", 0.1783, 0.327, 0.8787], ["O", 0.4475, 0.4954, 0.4782], ["Nd", 0.2218, 0.1532, 0.6108], ["Nd", 0.5419, 0.4168, 0.763], ["Nd", 0.6005, 0.5492, 0.6158], ["O", 0.0569, 0.0219, 0.7388], ["Nd", 0.6691, 0.5712, 0.9003], ["O", 0.6865, 0.0363, 0.8755], ["Nd", 0.2641, 0.0265, 0.7084], ["Nd", 0.116, 0.6105, 0.5425], ["O", 0.5774, 0.3617, 0.5705], ["Ti", 0.7812, 0.7473, 0.5354], ["O", 0.3736, 0.371, 0.9814], ["O", 0.4482, 0.8595, 0.5638], ["O", 0.4231, 0.9584, 0.7515], ["O", 0.7228, 0.9053, 0.7827], ["O", 0.6291, 0.3671, 0.884]]}, "definitions": "The barrier for holes is the channel's valence edge less the insulator's, and that for electrons is the insulator's conduction edge less the channel's. By our own rule, the glass's valence edge passes over one filled level for every 20 anions, which in oxides usually puts it 0.2 to 0.7 eV under the highest, and with nitrogen can put it further. Its conduction edge passes over up to as many empty levels that are spread over fewer than ten atoms.", "run_times": ["r²SCAN and HSE06 on the channel's crystal in our DFT code (8 atoms): 26 s on 16 vCPUs (Intel Xeon).", "melt, quench and vibrations of the glass with PET-MAD, 6 runs (91 atoms): 1,977 to 2,054 s each on 4 vCPUs (AMD EPYC).", "r²SCAN relaxation of the glass in our DFT code, 6 runs (91 atoms): 174 to 1,170 s each on 16 vCPUs (AMD EPYC, Intel Xeon).", "levels of the glass in our DFT code, once with HSE06 and twice with dielectric-dependent PBE0, 6 runs (91 atoms): 289 to 610 s each on 16 vCPUs (AMD EPYC, Intel Xeon).", "melt and quench of the insulator on the channel with PET-MAD, 10 runs (208 atoms): 510 to 1,373 s each on 16 vCPUs (AMD EPYC, Intel Xeon).", "r²SCAN relaxation of the stack in our DFT code, 10 runs (208 atoms): 212 to 313 s each on 16 vCPUs (AMD EPYC, Intel Xeon)."]}